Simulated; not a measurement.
{"material": "amorphous SiO₂/largely crystalline HfO₂ with an oxide layer of 75% Be and 25% Y", "family": "dipole layers between amorphous silica and largely crystalline hafnia", "design": {"dopant": "Be", "codopant": "Y", "share": 25}, "added_cations_1e14_per_cm2": {"Be": 5.44, "Y": 1.81}, "method": "Learned potentials made this structure. NEP89 quenched the two films, and PET-MAD relaxed them, and then, with every mass set to 25 u, melted the middle of the stack at 5000 K, held it at 3200 K for 4.5 ps, cooled it to 1400 K in 9 ps and then to 100 K, and relaxed it. r²SCAN at 500 eV (PAW, Γ point, dipole correction) then relaxed it for up to 12 steps, towards 0.12 eV/Å. Atoms tagged 0 stayed where the potentials put them, and those tagged 2 moved as one body. The undoped stacks' and crystalline oxides' values were calculated beforehand in the DFT code, with the same PAW files. A threshold shift is the vacuum step of a blank, which is the same stack with a layer of HfO₂, less this stack's.", "check_against_measurements": "This method missed its check: for six elements, differences between mean shifts were 0.32 V off, where 0.25 was allowed and predicting no change gives 0.44. That supports a large change's direction, and not its size. The other quantities are unchecked. No measured shift was compared for Be. Measured with Y alone, in other stacks: −0.14 V for 0.1 nm of its oxide, and −0.22 V for 0.7 nm (Zheng et al., IEEE Transactions on Electron Devices, 2022).", "limits": "There is no silicon channel, gate metal or fixed charge, and the layer was put at the interface by hand. The potentials have no explicit long-range electrostatics. PET-MAD's energies favour large dipoles more than r²SCAN's do, so it probably exaggerates differences between layers. The slab's free faces can set its gap. The melt's height is fixed by an assumed volume for each oxide, which the added thickness mostly repeats.", "note": "This is one small glass. Its step scatters from glass to glass by 0.6 to 1.2 V, depending on the layer, so only the mean of many is a prediction. A state's shares are as the DFT code divides it among the atoms, and another division would give other shares.", "zero_of_the_shifts": "The blank only adds HfO₂ to HfO₂, which should shift nothing, yet its vacuum step lies 0.26 ± 0.05 V from that of the stack with no layer, for an unknown cause. So the zero of these shifts is unsure by about that much, and those from the blank were mostly more negative than the measured ones. This layer's mean shift is negative from the blank and positive from the stack with no layer, so the calculation doesn't show which way it moves a threshold.", "threshold_shift_of_all_cells_V": {"mean": -0.084, "standard_error": 0.073, "cells": 128, "mean_from_the_stack_with_no_layer": 0.18}, "r2SCAN": {"vacuum_step_hafnia_less_silica_eV": -2.263, "slab_gap_eV": 4.089, "highest_filled_state_shares": {"O": 0.94, "Si": 0.03, "Hf": 0.0, "Be": 0.01, "Y": 0.01}, "lowest_empty_state_shares": {"O": 0.39, "Si": 0.0, "Hf": 0.61, "Be": 0.0, "Y": 0.0}, "threshold_shift_V": 0.583, "largest_force_left_eV_per_angstrom": 0.319, "dopants": {"Be": {"effective_coordination_number": 3.19, "oxygen_bond_angstrom": 1.564, "share_of_its_oxygens_on_Si": 0.87, "share_of_its_oxygens_on_Hf": 0.33}, "Y": {"effective_coordination_number": 4.55, "oxygen_bond_angstrom": 2.247, "share_of_its_oxygens_on_Si": 0.78, "share_of_its_oxygens_on_Hf": 0.44}}, "Si_O_Si_bridges": 33, "oxygens_on_one_Si": 30, "O_O_bonds": 0}, "structure_from_the_learned_potentials": {"cell_angstrom": [10.5, 10.5, 28.0], "elements": "O O Si O O Si O Si Si O O O Si O O O O O O O O O O Si O O O O O Si Si O Si Si O O O O Si O O O O Si Si O Si Si Si O O Si Si O Si O O O Si O O O Si O Si O O Si O O O Si O O Hf O O O Hf O Hf O O O O O O Hf O O Hf O O O O O Hf O Hf O Hf O Hf O Hf Hf O Hf Hf Hf O Hf O O Hf O O Hf O Hf O Hf O O O O O O O O Hf Hf O Hf O O O O Hf O Hf O O O O O O Be O O Be Y Y O O Be Be O O Be Be", "tags": "10111001000001111011110001100110010111100010001010000010110100100001101012122121121112211211112112221122221222212121212211221221111211122221121211111111111111111", "positions_angstrom": [[6.78, 6.594, 11.216], [4.267, 9.809, 8.848], [3.528, 1.822, 11.529], [10.372, 2.248, 13.735], [2.113, 2.554, 11.95], [1.011, 0.326, 6.8], [6.202, 9.382, 6.927], [8.641, 9.831, 12.247], [4.406, 6.244, 7.269], [1.91, 1.123, 5.699], [3.037, 5.492, 7.66], [6.726, 3.792, 5.24], [10.164, 8.204, 6.688], [1.24, 6.756, 9.865], [9.255, 0.492, 11.294], [7.725, 2.564, 11.779], [10.378, 2.731, 11.106], [7.624, 4.59, 7.658], [2.284, 9.535, 10.708], [1.671, 9.49, 13.449], [4.896, 2.59, 11.697], [3.17, 1.33, 9.994], [8.337, 10.475, 7.918], [10.288, 6.881, 9.229], [7.386, 8.302, 8.966], [1.886, 4.082, 9.462], [7.575, 8.964, 11.42], [5.408, 3.419, 7.521], [9.9, 5.67, 8.223], [2.847, 9.599, 12.241], [4.51, 7.643, 13.777], [10.489, 1.35, 7.506], [3.357, 1.663, 6.226], [0.474, 5.478, 12.991], [8.288, 2.269, 6.586], [9.399, 5.46, 12.933], [1.236, 4.918, 11.657], [2.667, 1.32, 15.436], [7.642, 7.673, 10.418], [9.252, 4.658, 5.736], [2.946, 2.609, 7.507], [0.332, 9.541, 6.075], [3.896, 8.413, 12.503], [2.288, 4.052, 7.835], [7.985, 3.82, 6.268], [8.599, 2.178, 9.222], [8.937, 2.03, 10.806], [4.647, 9.438, 7.307], [2.838, 10.365, 9.378], [0.233, 6.815, 6.053], [1.908, 10.267, 8.025], [6.268, 4.406, 8.511], [8.918, 1.454, 7.824], [4.84, 5.424, 5.903], [6.709, 4.935, 16.045], [10.433, 8.205, 8.302], [1.171, 6.906, 13.478], [6.427, 3.855, 9.955], [7.622, 9.087, 7.581], [9.162, 7.076, 10.363], [4.16, 0.255, 6.454], [5.475, 5.844, 8.478], [9.144, 0.75, 16.892], [4.175, 7.852, 7.06], [10.364, 5.351, 6.691], [8.543, 8.26, 6.528], [1.026, 4.237, 6.834], [2.698, 2.804, 16.117], [3.417, 3.908, 15.205], [4.233, 2.712, 5.31], [7.802, 0.025, 13.472], [5.255, 3.833, 5.925], [8.105, 7.586, 18.627], [6.772, 0.697, 22.7], [6.892, 2.69, 18.571], [6.775, 4.196, 22.71], [1.521, 0.695, 22.701], [8.07, 5.597, 16.814], [2.816, 9.437, 22.332], [0.086, 5.969, 17.166], [6.881, 5.904, 18.633], [9.542, 2.445, 20.941], [6.246, 0.748, 18.911], [0.436, 0.621, 19.004], [2.953, 0.562, 19.122], [9.214, 7.697, 22.753], [6.82, 5.943, 20.748], [1.736, 10.103, 15.525], [5.673, 4.232, 19.15], [6.817, 9.447, 20.743], [1.572, 6.122, 18.571], [1.078, 3.131, 16.422], [2.935, 7.705, 18.83], [5.576, 7.698, 18.992], [6.821, 2.453, 20.746], [3.592, 0.494, 12.486], [9.637, 4.121, 17.393], [1.569, 5.941, 20.748], [2.819, 2.441, 22.334], [6.773, 7.698, 22.702], [6.886, 9.346, 18.605], [8.241, 4.281, 18.903], [8.068, 9.443, 22.327], [4.289, 9.439, 20.941], [0.155, 0.695, 21.227], [8.069, 2.443, 22.331], [3.602, 7.877, 15.133], [8.069, 5.944, 22.334], [2.818, 5.938, 22.336], [0.154, 7.694, 21.228], [3.962, 7.691, 22.758], [7.227, 9.437, 15.169], [3.967, 4.189, 22.76], [8.903, 2.067, 17.842], [5.403, 7.691, 21.231], [0.356, 7.703, 19.089], [4.291, 5.941, 20.948], [2.729, 5.707, 14.88], [1.52, 7.69, 22.704], [0.158, 4.194, 21.231], [3.3, 2.805, 17.611], [1.799, 9.468, 18.665], [9.213, 0.691, 22.752], [9.54, 9.445, 20.935], [8.68, 9.827, 17.628], [3.961, 0.686, 22.754], [1.571, 2.451, 20.747], [1.047, 4.604, 14.27], [0.711, 4.163, 18.98], [5.968, 9.083, 16.778], [4.196, 7.77, 17.208], [5.408, 4.193, 21.235], [2.814, 6.141, 16.889], [1.845, 2.11, 18.773], [0.049, 0.588, 16.113], [4.294, 2.443, 20.947], [1.567, 9.442, 20.744], [9.217, 4.192, 22.754], [5.403, 0.691, 21.228], [3.08, 9.52, 16.985], [9.543, 7.729, 17.19], [1.524, 4.194, 22.709], [0.732, 8.772, 16.808], [9.541, 5.944, 20.944], [7.906, 0.843, 15.791], [5.673, 6.029, 16.805], [9.287, 3.588, 15.525], [1.293, 3.463, 10.847], [6.058, 8.114, 14.048], [6.864, 4.829, 14.459], [1.698, 5.449, 10.282], [7.578, 6.471, 13.173], [8.186, 2.417, 14.077], [8.566, 8.079, 15.43], [4.256, 6.058, 13.619], [6.249, 3.009, 11.146], [0.581, 8.313, 13.182], [9.694, 8.761, 12.845], [6.571, 3.444, 16.698], [0.238, 3.296, 14.925], [0.637, 2.286, 12.456]]}, "structure_after_r2SCAN": {"cell_angstrom": [10.5, 10.5, 28.0], "elements": "O O Si O O Si O Si Si O O O Si O O O O O O O O O O Si O O O O O Si Si O Si Si O O O O Si O O O O Si Si O Si Si Si O O Si Si O Si O O O Si O O O Si O Si O O Si O O O Si O O Hf O O O Hf O Hf O O O O O O Hf O O Hf O O O O O Hf O Hf O Hf O Hf O Hf Hf O Hf Hf Hf O Hf O O Hf O O Hf O Hf O Hf O O O O O O O O Hf Hf O Hf O O O O Hf O Hf O O O O O O Be O O Be Y Y O O Be Be O O Be Be", "tags": "10111001000001111011110001100110010111100010001010000010110100100001101012122121121112211211112112221122221222212121212211221221111211122221121211111111111111111", "positions_angstrom": [[6.61, 6.5, 10.905], [4.267, 9.809, 8.848], [3.541, 1.731, 11.511], [10.41, 1.932, 13.617], [2.172, 2.516, 11.963], [1.011, 0.326, 6.8], [6.202, 9.382, 6.927], [8.726, 9.678, 12.138], [4.406, 6.244, 7.269], [1.91, 1.123, 5.699], [3.037, 5.492, 7.66], [6.726, 3.792, 5.24], [10.164, 8.204, 6.688], [1.231, 6.738, 9.884], [9.163, 0.387, 11.153], [7.76, 2.518, 11.77], [10.45, 2.554, 11.042], [7.624, 4.59, 7.658], [2.393, 9.388, 10.7], [1.92, 9.202, 13.42], [4.941, 2.456, 11.604], [3.09, 1.265, 10.003], [8.337, 10.475, 7.918], [10.288, 6.881, 9.229], [7.386, 8.302, 8.966], [1.891, 4.051, 9.454], [7.601, 8.796, 11.437], [5.408, 3.419, 7.521], [9.9, 5.67, 8.223], [3.044, 9.435, 12.196], [4.754, 7.243, 13.499], [10.489, 1.35, 7.506], [3.357, 1.663, 6.226], [0.354, 5.343, 12.956], [8.288, 2.269, 6.586], [9.275, 5.361, 12.907], [1.092, 4.814, 11.593], [2.839, 1.006, 15.469], [7.619, 7.591, 10.367], [9.252, 4.658, 5.736], [2.946, 2.609, 7.507], [0.332, 9.541, 6.075], [4.188, 8.322, 12.43], [2.288, 4.052, 7.835], [7.985, 3.82, 6.268], [8.599, 2.178, 9.222], [8.964, 1.952, 10.781], [4.647, 9.438, 7.307], [2.827, 10.299, 9.375], [0.233, 6.815, 6.053], [1.908, 10.267, 8.025], [6.268, 4.406, 8.511], [8.918, 1.454, 7.824], [4.84, 5.424, 5.903], [6.733, 4.348, 15.925], [10.433, 8.205, 8.302], [1.172, 6.717, 13.399], [6.448, 3.847, 9.974], [7.622, 9.087, 7.581], [9.132, 6.978, 10.341], [4.16, 0.255, 6.454], [5.475, 5.844, 8.478], [9.296, 0.293, 16.834], [4.175, 7.852, 7.06], [10.364, 5.351, 6.691], [8.543, 8.26, 6.528], [1.026, 4.237, 6.834], [2.785, 2.559, 15.97], [3.468, 3.573, 14.924], [4.233, 2.712, 5.31], [7.884, -0.223, 13.416], [5.255, 3.833, 5.925], [8.29, 7.12, 18.471], [7.037, 0.245, 22.544], [7.089, 2.203, 18.442], [7.04, 3.745, 22.554], [1.786, 0.243, 22.545], [8.078, 5.058, 16.634], [3.081, 8.986, 22.176], [0.17, 5.589, 17.086], [7.042, 5.449, 18.461], [9.807, 1.993, 20.785], [6.401, 0.274, 18.808], [0.708, 0.183, 18.87], [3.232, 0.185, 18.827], [9.478, 7.245, 22.597], [7.085, 5.492, 20.593], [1.899, 9.806, 15.448], [5.878, 3.778, 19.008], [7.082, 8.995, 20.587], [1.765, 5.654, 18.371], [1.164, 2.839, 16.197], [3.17, 7.208, 18.62], [5.78, 7.243, 18.824], [7.086, 2.001, 20.591], [3.652, 0.396, 12.457], [9.77, 3.73, 17.254], [1.834, 5.489, 20.593], [3.084, 1.989, 22.178], [7.038, 7.246, 22.546], [7.074, 8.89, 18.435], [8.413, 3.852, 18.77], [8.333, 8.992, 22.171], [4.554, 8.988, 20.785], [0.42, 0.243, 21.071], [8.334, 1.991, 22.175], [3.916, 7.35, 14.901], [8.334, 5.492, 22.178], [3.082, 5.487, 22.18], [0.419, 7.242, 21.072], [4.227, 7.239, 22.603], [7.429, 8.904, 14.94], [4.232, 3.737, 22.605], [9.07, 1.649, 17.734], [5.668, 7.239, 21.075], [0.617, 7.268, 18.962], [4.556, 5.489, 20.792], [2.843, 5.383, 14.569], [1.785, 7.239, 22.548], [0.422, 3.742, 21.075], [3.355, 2.702, 17.473], [2.117, 9.028, 18.517], [9.478, 0.239, 22.596], [9.805, 8.993, 20.779], [8.952, 9.439, 17.735], [4.226, 0.234, 22.598], [1.836, 1.999, 20.591], [0.998, 4.397, 14.147], [0.885, 3.724, 18.843], [6.22, 8.56, 16.571], [4.403, 7.274, 16.98], [5.673, 3.741, 21.079], [2.855, 5.771, 16.582], [2.052, 1.7, 18.618], [0.167, 0.224, 15.98], [4.558, 1.992, 20.791], [1.832, 8.99, 20.589], [9.482, 3.74, 22.598], [5.668, 0.239, 21.073], [3.343, 9.042, 16.755], [9.802, 7.437, 17.169], [1.789, 3.742, 22.553], [0.976, 8.502, 16.786], [9.806, 5.492, 20.789], [8.002, 0.281, 15.808], [5.706, 5.473, 16.643], [9.34, 3.193, 15.419], [1.308, 3.387, 10.82], [6.358, 7.448, 13.803], [6.808, 4.07, 14.347], [1.612, 5.394, 10.266], [7.161, 5.451, 12.632], [8.163, 1.988, 14.124], [8.918, 7.849, 15.415], [4.374, 5.699, 13.163], [6.284, 2.822, 11.037], [0.718, 8.16, 13.06], [9.957, 8.81, 12.65], [6.65, 2.858, 16.589], [0.274, 2.99, 14.769], [0.698, 2.114, 12.382]]}, "run_times": ["melt and quench of 2 cells with the learned potential PET-MAD, 64 runs (161 atoms): 2,073 to 7,025 s each on 4 vCPUs (AMD EPYC, Intel Xeon).", "r²SCAN relaxation, 128 runs (161 atoms): 112 to 794 s each on 16 vCPUs (AMD EPYC, Intel Xeon).", "HSE06 single point, 4 runs (161 atoms): 350 to 705 s each on 16 vCPUs (AMD EPYC, Intel Xeon)."]}